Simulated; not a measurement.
{"formula": "WRh5", "space_group": "Amm2", "property": "relaxed structure and formation energy", "method": {"name": "r²SCAN", "program": "dft", "known_error": "On alloys and other crystals with few anions or none in our tests, it missed measured formation enthalpies by 0.05 eV per atom and volumes by 1.5% on average. Its competing phases and elements may have used any of our builds. Put on one zero, their energies agreed within 0.13 meV per atom in nine of ten, but about one magnetic run in fifty ended in another state."}, "notes": ["A learned potential took the relaxation's first steps, and DFT finished it. No distortion of lower symmetry was looked for, except any that an order of spins or orbitals brings, so the crystal may be unstable against one.", "The values with spin–orbit coupling rest on a further run, with no atom moved. All the others leave it out.", "The hull is built from a list of measured and predicted phases of these elements, in the same method. Most of those were relaxed by a learned potential and then loosely by DFT, which in a few left the potential's cell as it was.", "In our tests the cohesive energies of 22 transition metals missed by 0.4 eV per atom on average, and a compound carries its elements' errors in proportion.", "The states at the Fermi level are averaged over about 0.1 eV.", "A label such as Rh1 counts that element's sites, in the structure's order.", "The formation energy is relative to bcc W and fcc Rh."], "structure": {"cell": {"a": 4.351, "b": 2.733, "c": 14.134}, "sites": [["W", "2a", 0, 0, 0], ["Rh", "2a", 0, 0, 0.3327], ["Rh", "2a", 0, 0, 0.662], ["Rh", "2b", 0.5, 0, 0.1099], ["Rh", "2b", 0.5, 0, 0.4424], ["Rh", "2b", 0.5, 0, 0.7755]], "relaxed_in": "r²SCAN", "before_relaxation": {"source": "a calculated one from the Alexandria database", "space_group": "Amm2", "cell": {"a": 4.402, "b": 2.759, "c": 14.261}, "sites": [["W", "2a", 0, 0, 0], ["Rh", "2a", 0, 0, 0.3332], ["Rh", "2a", 0, 0, 0.6614], ["Rh", "2b", 0.5, 0, 0.1091], ["Rh", "2b", 0.5, 0, 0.4421], ["Rh", "2b", 0.5, 0, 0.7752]]}}, "values": {"formation_energy_eV_per_atom": -0.14, "energy_above_hull_meV_per_atom": 62, "cohesive_energy_eV_per_atom": 6.0, "band_gap_eV": 0.0, "states_at_fermi_level_per_eV_per_atom": 0.95, "unenhanced_sommerfeld_coefficient_mJ_per_K2_per_mol_of_atoms": 2.24, "density_g_per_cm3": 13.8, "volume_Å3_per_atom": 14.01, "magnetic_order": "none", "formation_energy_with_spin_orbit_eV_per_atom": -0.133, "band_gap_with_spin_orbit_eV": 0.0, "states_at_fermi_level_with_spin_orbit_per_eV_per_atom": 0.95, "dimensions_of_bonding": 3, "is_polar": true, "nearest_neighbours_Å": {"Rh–Rh": 2.67, "W–Rh": 2.67}, "neighbours": {"W": "10 Rh (4 at 2.67, 4 at 2.70 and 2 at 2.73 Å) and 2 W at 2.73 Å [anticuboctahedron]", "Rh1": "10 Rh at 2.67 to 2.77 Å and 2 W at 2.73 Å [anticuboctahedron]", "Rh2": "2 W at 2.67 Å and 10 Rh at 2.67 to 2.77 Å [anticuboctahedron]", "Rh3": "10 Rh (4 at 2.67, 2 at 2.71 and 4 at 2.73 Å) and 2 W at 2.67 Å [anticuboctahedron]", "Rh4": "8 Rh (2 at 2.67 and 6 at 2.73 Å) and 4 W at 2.70 Å [anticuboctahedron]", "Rh5": "12 Rh at 2.69 to 2.73 Å [anticuboctahedron]"}, "lowest_mixture_of_other_formulas": [{"formula": "WRh8", "space_group": "I4/mmm", "share_of_atoms": 0.6, "formation_energy_eV_per_atom": -0.15, "structure_is_from": "Alexandria"}, {"formula": "WRh3", "space_group": "P6_3/mmc", "share_of_atoms": 0.4, "formation_energy_eV_per_atom": -0.28, "structure_is_from": "the Materials Project"}], "energy_above_that_mixture_meV_per_atom": 62}, "notes_on_the_results": {"notes": ["Another structure of this formula, one from Alexandria in space group Cmmm, lies 62 meV per atom below the crystal. That structure has a formation energy of −0.202 eV per atom and 14.0 Å³ per atom, and is listed with 6 atoms in its primitive cell. On its own mesh of k-points, that structure's gap is zero in r²SCAN.", "No lower state came from starting with parallel or opposed spins."]}, "run_times": {"relaxation_and_ground_state": ["The learned potential PET-MAD, first guess at the structure, which DFT may not use (6 atoms): 19 s on 4 vCPUs (Intel Xeon).", "r²SCAN single point, 22 runs (6 atoms): from 20 s (120 k-points, spin-polarised) to 49 s (360 k-points, spin-polarised, light settings) on 4 vCPUs (Intel Xeon), summing to 12 min.", "r²SCAN relaxation (6 atoms, 450 k-points, 5 steps): 32 s on 4 vCPUs (Intel Xeon).", "r²SCAN relaxation (6 atoms, 1,080 k-points, 4 steps): 14 s on 16 vCPUs (Intel Xeon).", "r²SCAN single point with band energies (6 atoms, 560 k-points, bands at 415 k-points): 7 s on 16 vCPUs (AMD EPYC).", "r²SCAN single point with density of states (6 atoms, 288 k-points, 2,304-point k-mesh for the density of states): 29 s on 4 vCPUs (Intel Xeon).", "r²SCAN+SOC single point with density of states (6 atoms, 288 k-points, 2,304-point k-mesh for the density of states): 47 s on 16 vCPUs (Intel Xeon).", "Together these used 72 vCPU-minutes."]}}